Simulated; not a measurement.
{"formula": "V3AsTe3", "space_group": "P6_3/m", "property": "band gap", "method": {"name": "HSE06, without phonons or spin–orbit coupling", "program": "dft", "known_error": "In our tests on 44 magnetic insulators of 3d metals, HSE06 missed the measured gap, mostly an edge of absorption, by 0.7 eV on average, and was usually too wide."}, "notes": ["Spin–orbit coupling, which is left out, may narrow or close this gap.", "In our tests on 257 tellurides, it took 0.2 eV off the gap in the median, and up to 0.6.", "HSE06 can open a false gap in a magnetic chalcogenide, pnictide or intermetallic compound of V, Cr, Fe, Co or Ni that is really a metal, or make a real gap far too wide: in one of our tests three times the measured one.", "HSE06 with spin–orbit coupling isn't set up here for magnets.", "The remaining notes are on the crystal's structure and ground state.", "r²SCAN can choose the wrong magnetic order, or give one to a crystal that really has none."], "values": {"band_gap_eV": 0.16, "gap_type": "indirect", "valence_top_at": "Γ", "conduction_bottom_at": "K", "least_direct_gap_eV": 0.27, "least_direct_gap_at": "K", "band_gap_with_spin_orbit_eV": null}, "structure": {"cell": {"a": 10.205, "c": 3.775}, "sites": [["V", "6h", 0.5073, 0.1584, 0.25], ["As", "2c", "1/3", "2/3", 0.25], ["Te", "6h", 0.3436, 0.3097, 0.25]], "relaxed_in": "r²SCAN", "starting_structure": "a calculated one, made by putting other elements into a structure from the Materials Project or the Crystallography Open Database and relaxing it with the learned potential PET-OMat"}, "ground_state": {"method": "r²SCAN", "program": "dft", "energy_above_hull_meV_per_atom": 38, "band_gap_eV": 0.32, "band_gap_with_spin_orbit_eV": 0.22, "magnetic_order": "antiferromagnetic"}, "run_times": {"this_property": ["HSE06 single point with band energies (14 atoms, 24 k-points, bands at 3 k-points, spin-polarised): 2.4 min on 16 vCPUs (AMD EPYC).", "PBEsol+U single point, 5 runs (14 atoms, 16 k-points, spin-polarised): 26 to 32 s each on 4 vCPUs (AMD EPYC), summing to 2.5 min.", "PBEsol+U search for the lowest filling of the orbitals (14 atoms, 16 k-points, spin-polarised, light settings): 5.8 min on 4 vCPUs (AMD EPYC).", "PBEsol+U single point (14 atoms, 16 k-points, spin-polarised): 47 s on 4 vCPUs (AMD EPYC).", "HSE06 single point with band energies (14 atoms, 24 k-points, bands at 3 k-points, spin-polarised): 25 min on 16 vCPUs (AMD EPYC).", "Together these used 7.8 vCPU-hours."]}}